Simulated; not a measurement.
{"formula": "Ta4N5", "space_group": "I4/m", "property": "electron–phonon coupling and superconductivity", "method": {"name": "Harmonic phonons and their coupling to the electrons by linear response in r²SCAN, without spin–orbit coupling, and then the isotropic Eliashberg equations, with an assumed μ* of 0.13, the conventional value (arXiv:cond-mat/9604124), which we take at the phonons' root mean square energy", "program": "dft", "known_error": "In our tests on 39 superconductors it gave 0.3 to 5.5 times the measured transition temperature, and typically 1.3 times, on 20 its λ was typically 1.5 times the value inferred from experiment, and a few metals that hardly superconduct, or don't, got transitions of up to 12 K."}, "notes": ["The mesh of phonons stands for a supercell 13 Å wide. The electrons' smearing of 0.4 eV, with which the phonons were calculated, can hide a weak charge-density wave.", "Our own script gets the gap at 0 K, which is Δ and not 2Δ, from the isotropic transition by Mitrović's fit, the coherence length from that gap, and the penetration depth from λ and the plasma energy, as means over directions for a crystal without defects."], "values": {"electron_phonon_coupling_lambda": 1.47, "lambda_by_the_element_that_moves": {"Ta": 1.28, "N": 0.19}, "three_lowest_branches_share_of_lambda_percent": 64, "most_strongly_coupled_share_of_the_zone_that_gives_half_of_lambda_percent": 13, "superconducting_temperature_K": 11, "superconducting_temperature_at_other_mu_star_K": {"0.10": 13, "0.16": 9.9}, "superconducting_temperature_anisotropic_K": 12, "superconducting_temperature_by_mcmillans_formula_K": 11, "superconducting_temperature_by_allen_and_dynes_formula_K": 13, "superconducting_gap_meV": 2.1, "gap_spread_percent": 77, "london_penetration_depth_nm": 58, "coherence_length_nm": 35, "sommerfeld_coefficient_with_phonon_enhancement_mJ_per_K2_per_mol_of_formula_units": 8.5, "states_of_both_spins_at_fermi_level_per_eV_per_atom": 0.16, "plasma_energy_eV": 5.3, "root_mean_square_fermi_speed_1e6_m_per_s": 0.87, "coupling_weighted_logarithmic_mean_phonon_energy_meV": 9.6, "coupling_weighted_root_mean_square_phonon_energy_meV": 24, "lambda_times_mean_square_phonon_energy_meV2": 840, "phonon_energy_below_which_half_of_lambda_lies_meV": 8.9, "highest_phonon_energy_meV": 89}, "structure": {"cell": {"a": 6.866, "c": 4.264}, "sites": [["Ta", "8h", 0.1055, 0.2829, 0], ["N", "2a", 0, 0, 0], ["N", "8h", 0.1915, 0.5918, 0]], "relaxed_in": "r²SCAN", "starting_structure": "a calculated one from the Materials Project"}, "ground_state": {"method": "r²SCAN", "program": "dft", "energy_above_hull_meV_per_atom": 52, "magnetic_order": "none"}, "notes_on_the_results": {"notes": ["The anisotropic transition temperature is from equations that let the gap vary over the Fermi surface, and follow the density of states away from the Fermi level. At a quarter of that temperature, the middle 90% of the states at the Fermi level have gaps of 1.25 to 2.86 meV, a spread of 77% of their mean.", "With an eighth of the points on the mesh for the Fermi surface, λ comes out 2% lower, and the transition 0.7 K lower. The full mesh's density of states is within 3% of the converged one. On a wider mesh of phonons, the softest weren't settled, so it may be nearly unstable. The phonons were calculated directly at none of the wavevectors that would double the primitive cell, so an instability there could be missed. Correcting the interpolated phonons on a finer mesh of k-points moves λ by 20%, so it is rougher than usual.", "Its λ is over 1.3, and one so large is often overstated. In our test, three compounds with one got about two to four times the λ that measurements give. The resistivity rises with λ. Spin–orbit coupling is left out, which may matter with Ta."]}, "run_times": {"this_property": ["r²SCAN single point, 2 runs (9 atoms): 3 s (96 k-points) and 11 s (864 k-points) on 4 vCPUs (AMD EPYC).", "r²SCAN relaxation (9 atoms, 360 k-points, 4 steps): 10 s on 16 vCPUs (AMD EPYC).", "r²SCAN DFPT electron–phonon coupling with its ground state, Boltzmann resistivity and Eliashberg equations, 2 runs (9 atoms): 55 min (9×9×9 k-mesh, 3×3×3 q-mesh, 20×20×20 fine k- and q-mesh) and 85 min (360 k-points, 45-point q-mesh, 9,720-point fine k- and q-mesh) on 60 vCPUs (AMD EPYC).", "Together these used 140 vCPU-hours."]}}